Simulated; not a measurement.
{"material": "amorphous SiO₂/largely crystalline HfO₂ with an oxide layer of 75% Ra and 25% Dy", "family": "dipole layers between amorphous silica and largely crystalline hafnia", "design": {"dopant": "Ra", "codopant": "Dy", "share": 25}, "added_cations_1e14_per_cm2": {"Dy": 1.81, "Ra": 5.44}, "method": "Learned potentials made this structure. NEP89 quenched the two films, and PET-MAD relaxed them, and then, with every mass set to 25 u, melted the middle of the stack at 5000 K, held it at 3200 K for 4.5 ps, cooled it to 1400 K in 9 ps and then to 100 K, and relaxed it. r²SCAN in our DFT code at 500 eV (PAW, Γ point, dipole correction) then relaxed it for up to 12 steps, towards 0.12 eV/Å. Atoms tagged 0 stayed where the potentials put them, and those tagged 2 moved as one body. The undoped stacks' and crystalline oxides' values were calculated beforehand in our DFT code, with the same PAW files. A threshold shift is the vacuum step of a blank, which is the same stack with a layer of HfO₂, less this stack's. The learned potential is poor for open 4f shells, so it melted Y in place of Dy, and only the DFT relaxation tells the two apart. There Dy is trivalent, with its 4f electrons held in the core, so their levels are left out of the gap.", "check_against_measurements": "This method missed its check: for six elements, differences between mean shifts were 0.32 V off, where 0.25 was allowed and predicting no change gives 0.44. That supports a large change's direction, and not its size. The other quantities are unchecked. Measured with Dy alone, in other stacks: about −0.25 V from a 1 nm cap, of which an unknown share reached the interface (Van Elshocht et al., Journal of Vacuum Science and Technology B 27, 209, 2009). No measured shift was compared for Ra.", "limits": "There is no silicon channel, gate metal or fixed charge, and the layer was put at the interface by hand. The potentials have no explicit long-range electrostatics. PET-MAD's energies favour large dipoles more than r²SCAN's do, so it probably exaggerates differences between layers. The slab's free faces can set its gap. The melt's height is fixed by an assumed volume for each oxide, which the added thickness mostly repeats.", "note": "This is one small glass. Its step scatters from glass to glass by 0.6 to 1.2 V, depending on the layer, so only the mean of many is a prediction. A state's shares are as our DFT code divides it among the atoms, and another division would give other shares.", "caution": "Some of these results are doubtful; see the notes after them.", "zero_of_the_shifts": "The blank only adds HfO₂ to HfO₂, which should shift nothing, yet its vacuum step lies 0.26 ± 0.05 V from that of the stack with no layer, for an unknown cause. So the zero of these shifts is unsure by about that much, and those from the blank were mostly more negative than the measured ones.", "threshold_shift_of_all_cells_V": {"mean": -1.025, "standard_error": 0.08, "cells": 124, "mean_from_the_stack_with_no_layer": -0.768}, "r2SCAN": {"vacuum_step_hafnia_less_silica_eV": -0.885, "slab_gap_eV": 3.763, "highest_filled_state_shares": {"Si": 0.0, "O": 0.92, "Hf": 0.03, "Ra": 0.05, "Dy": 0.01}, "lowest_empty_state_shares": {"Si": 0.0, "O": 0.39, "Hf": 0.6, "Ra": 0.0, "Dy": 0.0}, "threshold_shift_V": -0.595, "largest_force_left_eV_per_angstrom": 0.111, "dopants": {"Dy": {"effective_coordination_number": 4.94, "oxygen_bond_angstrom": 2.216, "share_of_its_oxygens_on_Si": 0.64, "share_of_its_oxygens_on_Hf": 0.55}, "Ra": {"effective_coordination_number": 6.11, "oxygen_bond_angstrom": 2.827, "share_of_its_oxygens_on_Si": 0.31, "share_of_its_oxygens_on_Hf": 0.78}}, "Si_O_Si_bridges": 43, "oxygens_on_one_Si": 10, "O_O_bonds": 0}, "structure_from_the_learned_potentials": {"cell_angstrom": [10.5, 10.5, 30.0], "elements": "Si O Si O O O O O O Si O O Si O O O Si O O O Si O O O Si O O O O O Si O Si Si Si Si Si Si O O O O O Si Si O O O Si O O Si O Si Si O O Si O Si O O O O Si O O O O O Si O O Hf O O O O O O O O Hf Hf O Hf O O Hf O O O O O O O O O Hf Hf Hf Hf Hf Hf Hf O Hf O O O O O Hf Hf Hf Hf O O O Hf O O O Hf O O O Hf O O O O O Hf Hf O O O O Hf O Hf O O Ra O O O Ra Dy O Dy Ra Ra Ra O O O O O Ra", "tags": "00101001100001000111111100000101000011100011011011010110011001000110111021122122111211212121211222121211122111121121221122221122221212211212122111111111111111111", "positions_angstrom": [[4.132, 8.754, 6.024], [2.688, 8.373, 5.323], [0.117, 8.639, 12.922], [7.721, 10.191, 6.386], [0.855, 9.851, 13.731], [3.812, 10.216, 6.632], [1.936, 1.716, 6.143], [3.858, 3.296, 10.002], [5.423, 9.966, 12.735], [5.612, 3.394, 6.736], [0.353, 2.418, 8.233], [10.269, 0.332, 6.739], [8.254, 7.881, 8.56], [9.766, 3.118, 10.327], [8.756, 3.938, 7.995], [3.432, 5.638, 8.443], [9.342, 2.672, 8.826], [9.88, 0.892, 11.337], [6.497, 6.939, 12.138], [6.057, 3.593, 11.237], [6.274, 7.126, 10.524], [5.575, 5.738, 9.926], [7.307, 0.011, 10.984], [1.82, 6.089, 10.402], [0.407, 1.832, 6.694], [3.043, 1.366, 8.412], [9.001, 9.326, 8.543], [4.945, 4.82, 6.313], [0.233, 7.231, 5.644], [1.375, 7.735, 12.353], [9.237, 6.753, 6.083], [3.129, 7.989, 10.138], [8.638, 3.799, 6.368], [2.546, 6.866, 9.068], [3.883, 5.871, 6.888], [1.753, 7.31, 6.17], [2.592, 7.146, 11.464], [5.311, 3.568, 12.74], [4.539, 0.696, 10.533], [9.83, 2.774, 5.867], [2.514, 5.866, 5.992], [5.71, 3.415, 8.341], [3.736, 3.747, 12.648], [0.34, 2.172, 11.229], [7.04, 8.724, 6.167], [5.748, 2.352, 13.719], [0.417, 3.04, 12.58], [8.46, 1.379, 8.348], [5.296, 4.058, 9.829], [9.594, 8.986, 11.689], [4.424, 7.41, 6.913], [2.084, 0.055, 14.558], [5.634, 8.903, 5.362], [5.291, 6.516, 13.218], [8.708, 10.409, 11.862], [9.16, 6.843, 7.706], [8.917, 5.226, 5.655], [3.341, 1.744, 9.963], [7.817, 7.205, 9.957], [3.354, 1.25, 6.844], [6.888, 8.104, 7.688], [4.317, 1.498, 16.205], [7.098, 3.296, 6.071], [4.581, 2.198, 6.332], [8.854, 0.055, 7.498], [1.852, 1.758, 10.714], [5.757, 4.97, 13.533], [1.863, 7.658, 7.79], [1.392, 0.584, 15.951], [5.632, 8.623, 10.38], [5.681, 10.112, 11.15], [8.114, 7.74, 5.42], [9.096, 1.51, 24.623], [7.505, 3.324, 20.149], [9.485, 3.186, 19.956], [6.286, 1.508, 24.673], [9.096, 5.013, 24.62], [9.382, 10.266, 17.734], [1.356, 3.259, 22.861], [3.852, 8.509, 24.624], [7.147, 6.986, 19.138], [1.831, 6.86, 18.035], [2.679, 1.585, 17.364], [10.391, 10.257, 24.25], [0.97, 5.193, 14.651], [3.975, 3.087, 20.477], [3.847, 1.515, 24.619], [7.776, 5.256, 21.003], [7.724, 1.51, 23.15], [6.707, 10.02, 18.65], [3.888, 6.758, 22.664], [2.816, 1.23, 13.74], [9.102, 8.511, 24.624], [5.095, 8.816, 20.621], [0.304, 4.621, 17.733], [3.844, 5.013, 24.625], [6.286, 5.008, 24.674], [3.881, 3.266, 22.664], [4.908, 0.601, 14.434], [5.141, 6.759, 24.25], [8.094, 8.748, 18.081], [2.475, 5.01, 23.148], [1.784, 5.203, 16.447], [9.015, 6.824, 20.498], [5.77, 6.603, 20.507], [6.607, 3.26, 22.86], [10.393, 6.759, 24.245], [2.28, 8.551, 20.894], [7.825, 8.567, 21.074], [2.288, 3.297, 16.127], [4.157, 6.574, 19.471], [9.133, 3.258, 22.666], [2.191, 6.718, 19.924], [0.699, 3.876, 19.46], [7.723, 5.01, 23.15], [3.505, 10.204, 20.43], [9.136, 10.258, 22.666], [1.037, 5.01, 24.671], [2.997, 10.36, 18.528], [6.538, 10.254, 20.555], [1.036, 1.508, 24.677], [6.293, 8.511, 24.675], [6.61, 10.258, 22.858], [5.136, 3.26, 24.248], [3.605, 2.995, 18.567], [3.603, 5.854, 16.222], [6.612, 6.761, 22.863], [5.144, 10.258, 24.248], [1.36, 10.26, 22.862], [3.886, 10.256, 22.667], [6.236, 10.129, 15.465], [9.136, 6.761, 22.664], [2.521, 1.462, 21.02], [2.479, 8.511, 23.15], [2.472, 1.51, 23.151], [5.036, 1.165, 20.459], [2.477, 4.634, 20.656], [1.362, 6.761, 22.856], [7.682, 1.433, 20.988], [10.387, 3.258, 24.25], [8.396, 10.489, 13.426], [7.728, 8.51, 23.151], [1.043, 8.508, 24.673], [0.266, 5.872, 20.308], [5.329, 3.994, 16.621], [9.697, 8.054, 19.103], [3.318, 9.577, 14.938], [5.525, 4.383, 20.401], [9.234, 2.04, 16.669], [7.393, 8.753, 14.334], [7.276, 3.133, 18.273], [2.128, 3.336, 13.875], [0.381, 8.457, 16.425], [9.668, 5.421, 12.508], [10.399, 0.301, 20.259], [1.011, 2.086, 18.534], [3.84, 6.711, 12.428], [5.585, 7.385, 14.504], [8.129, 8.053, 16.294], [9.72, 7.768, 13.943], [4.541, 8.252, 16.907]]}, "structure_after_r2SCAN": {"cell_angstrom": [10.5, 10.5, 30.0], "elements": "Si O Si O O O O O O Si O O Si O O O Si O O O Si O O O Si O O O O O Si O Si Si Si Si Si Si O O O O O Si Si O O O Si O O Si O Si Si O O Si O Si O O O O Si O O O O O Si O O Hf O O O O O O O O Hf Hf O Hf O O Hf O O O O O O O O O Hf Hf Hf Hf Hf Hf Hf O Hf O O O O O Hf Hf Hf Hf O O O Hf O O O Hf O O O Hf O O O O O Hf Hf O O O O Hf O Hf O O Ra O O O Ra Dy O Dy Ra Ra Ra O O O O O Ra", "tags": "00101001100001000111111100000101000011100011011011010110011001000110111021122122111211212121211222121211122111121121221122221122221212211212122111111111111111111", "positions_angstrom": [[4.132, 8.754, 6.024], [2.688, 8.373, 5.323], [-0.106, 8.469, 12.717], [7.721, 10.191, 6.386], [0.668, 9.69, 13.439], [3.812, 10.216, 6.632], [1.936, 1.716, 6.143], [3.797, 3.268, 9.95], [5.332, 9.799, 12.634], [5.612, 3.394, 6.736], [0.353, 2.418, 8.233], [10.269, 0.332, 6.739], [8.254, 7.881, 8.56], [9.724, 3.107, 10.327], [8.756, 3.938, 7.995], [3.432, 5.638, 8.443], [9.342, 2.672, 8.826], [9.747, 0.792, 11.127], [6.351, 6.87, 12.102], [5.988, 3.457, 11.209], [6.212, 7.066, 10.48], [5.547, 5.657, 9.911], [7.175, -0.068, 10.825], [1.764, 5.992, 10.285], [0.407, 1.832, 6.694], [3.043, 1.366, 8.412], [9.001, 9.326, 8.543], [4.945, 4.82, 6.313], [0.233, 7.231, 5.644], [1.136, 7.474, 12.264], [9.237, 6.753, 6.083], [3.02, 7.956, 10.204], [8.638, 3.799, 6.368], [2.546, 6.866, 9.068], [3.883, 5.871, 6.888], [1.753, 7.31, 6.17], [2.434, 6.998, 11.44], [5.182, 3.416, 12.687], [4.437, 0.638, 10.516], [9.83, 2.774, 5.867], [2.514, 5.866, 5.992], [5.71, 3.415, 8.341], [3.616, 3.604, 12.527], [0.232, 2.052, 11.196], [7.04, 8.724, 6.167], [5.559, 2.19, 13.672], [0.227, 2.82, 12.595], [8.46, 1.379, 8.348], [5.252, 3.994, 9.825], [9.457, 8.877, 11.443], [4.424, 7.41, 6.913], [1.854, -0.1, 14.307], [5.634, 8.903, 5.362], [5.129, 6.355, 13.15], [8.586, 10.297, 11.687], [9.16, 6.843, 7.706], [8.917, 5.226, 5.655], [3.271, 1.719, 9.972], [7.764, 7.163, 9.927], [3.354, 1.25, 6.844], [6.888, 8.104, 7.688], [3.972, 1.266, 16.048], [7.098, 3.296, 6.071], [4.581, 2.198, 6.332], [8.854, 0.055, 7.498], [1.765, 1.723, 10.679], [5.639, 4.82, 13.456], [1.863, 7.658, 7.79], [1.085, 0.396, 15.667], [5.535, 8.534, 10.272], [5.572, 10.02, 11.062], [8.114, 7.74, 5.42], [8.517, 1.2, 24.357], [7.098, 3.021, 19.909], [9.075, 2.866, 19.779], [5.708, 1.198, 24.407], [8.518, 4.702, 24.355], [8.911, 10.076, 17.411], [0.778, 2.949, 22.596], [3.273, 8.199, 24.358], [6.684, 6.67, 18.833], [1.4, 6.614, 17.802], [2.279, 1.348, 17.156], [9.812, 9.947, 23.984], [0.684, 5.039, 14.462], [3.523, 2.784, 20.243], [3.268, 1.205, 24.353], [7.278, 4.969, 20.741], [7.145, 1.2, 22.884], [6.174, 9.642, 18.373], [3.309, 6.448, 22.398], [2.606, 1.09, 13.532], [8.524, 8.201, 24.358], [4.544, 8.542, 20.365], [-0.13, 4.316, 17.492], [3.265, 4.702, 24.359], [5.707, 4.698, 24.408], [3.303, 2.956, 22.398], [4.679, 0.398, 14.361], [4.562, 6.449, 23.984], [7.7, 8.567, 17.718], [1.897, 4.7, 22.882], [1.418, 4.991, 16.273], [8.496, 6.56, 20.194], [5.326, 6.305, 20.228], [6.028, 2.95, 22.595], [9.815, 6.449, 23.98], [1.732, 8.258, 20.638], [7.209, 8.206, 20.828], [1.884, 3.063, 15.951], [3.682, 6.271, 19.252], [8.554, 2.948, 22.401], [1.71, 6.428, 19.692], [0.257, 3.578, 19.219], [7.145, 4.7, 22.884], [2.964, 9.912, 20.174], [8.557, 9.948, 22.4], [0.458, 4.7, 24.405], [2.505, 10.071, 18.268], [6.009, 9.934, 20.256], [0.458, 1.198, 24.411], [5.714, 8.201, 24.41], [6.031, 9.948, 22.592], [4.557, 2.95, 23.982], [3.151, 2.771, 18.354], [3.252, 5.552, 15.983], [6.033, 6.451, 22.597], [4.565, 9.948, 23.982], [0.781, 9.95, 22.596], [3.308, 9.946, 22.401], [6.026, 9.934, 15.342], [8.558, 6.451, 22.398], [1.979, 1.168, 20.768], [1.9, 8.2, 22.884], [1.894, 1.2, 22.885], [4.5, 0.855, 20.199], [1.968, 4.34, 20.437], [0.784, 6.451, 22.59], [7.145, 1.119, 20.72], [9.808, 2.948, 23.984], [8.267, 10.34, 13.244], [7.15, 8.2, 22.885], [0.464, 8.198, 24.407], [-0.244, 5.608, 19.995], [5.015, 3.718, 16.431], [9.189, 7.891, 18.902], [3.074, 9.408, 14.696], [5.054, 4.078, 20.164], [9.003, 1.916, 16.383], [7.145, 8.597, 14.117], [6.925, 2.874, 18.051], [1.979, 3.202, 13.759], [0.094, 8.34, 16.195], [9.432, 5.246, 12.412], [9.869, 0.052, 19.974], [0.57, 1.806, 18.266], [3.669, 6.509, 12.376], [5.352, 7.238, 14.427], [7.868, 7.736, 16.002], [9.448, 7.641, 13.71], [4.156, 7.965, 16.75]]}, "notes_on_the_results": {"known_limit": "Where our DFT code holds a lanthanide's 4f shell in the core, it uses pslibrary's PAW files with an added f projector. That projector was set by agreement with VASP, so a repeat in VASP isn't wholly independent. "}, "run_times": ["melt and quench of 2 cells with the learned potential PET-MAD, 64 runs (161 atoms): 2,037 to 5,938 s each on 4 vCPUs (AMD EPYC, Intel Xeon).", "r²SCAN relaxation in our DFT code, 127 runs (161 atoms): 320 to 2,757 s each on 16 vCPUs (AMD EPYC, Intel Xeon).", "HSE06 single point in our DFT code, 4 runs (161 atoms): 553 to 1,303 s each on 16 vCPUs (AMD EPYC, Intel Xeon)."]}